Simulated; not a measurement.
{"formula": "BaMg(CO3)2", "space_group": "R-3c", "property": "point defect", "of": {"defect": "Ba vacancy"}, "method": {"name": "HSE06 supercell at one k-point, with the atoms held where r²SCAN left them after a search in PBEsol, and corrected for its size", "program": "VASP 6.6.1, with our DFT code for the band gap and the permittivities, and pydefect 0.10.1 for the correction", "known_error": "This sort of defect wasn't checked systematically, but donors' levels deeper than 0.1 eV were 0.3 eV from measured ones on average, and anion vacancies' 0.5 eV; it binds localised holes less deeply than our study in r²SCAN, by up to 2 eV in the widest gaps."}, "notes": ["Charges from +2 to −2 were calculated, in a supercell of 80 atoms whose images lie 10.0 Å apart. There, at one mean-value k-point, away from Γ, VASP relaxed 28 defect structures with PBEsol, and then, with r²SCAN, the best at each charge that the defect held. A relaxation stops, often at its first step in the second functional, once it is predicted to gain under 4 meV more in the first or 8 meV in the second, and that gain is counted. One that runs out of steps may have up to 50 meV left. The size correction (after Kumagai and Oba) uses a static permittivity of 8.6 to 13.8 by axis.", "The remaining notes are on the crystal's structure and ground state.", "The gap in r²SCAN is typically 20 to 30% too narrow, by our tests."], "caution": "Some of these results are doubtful; see the notes after them.", "values": {"host_band_gap_eV": 6.28, "stable_charges": [0, -1, -2], "further_charges_may_be_stable": true, "transition_levels": [{"charges": "0/-1", "above_valence_band_eV": null, "below_conduction_band_eV": null}, {"charges": "-1/-2", "above_valence_band_eV": 0.95, "below_conduction_band_eV": 5.33}]}, "structure": {"cell": {"a": 5.025, "c": 33.491}, "sites": [["Ba", "6a", 0, 0, 0.25], ["Mg", "6b", 0, 0, 0], ["C", "12c", 0, 0, 0.1306], ["O", "36f", 0.0418, 0.482, 0.2962]], "relaxed_in": "r²SCAN", "starting_structure": "a calculated one from the Materials Project"}, "ground_state": {"method": "r²SCAN", "program": "our DFT code", "energy_above_hull_meV_per_atom": 1, "magnetic_order": "none"}, "notes_on_the_results": {"notes": ["VASP then ran HSE06 on two of the defect's structures and on the perfect cell, with the atoms held. Those are the states that were stable in r²SCAN or might become so, and the hybrid hasn't tested any other charge. The valence-band top is the perfect cell's highest level, moved by r²SCAN's step from its k-point to the true top, and the gap of 6.3 eV is HSE06's by our DFT code.", "As the Fermi level rises through the gap, the defect's charge goes from 0 to −1, then −2. (0/−1) isn't settled: at a charge of 0, a further hole may well be held like the one before it, but this method can't show by how much. (−1/−2) lies 0.95 eV above the valence-band top and 5.33 eV below the conduction-band bottom. It isn't known whether the defect can turn positive.", "Counting from the valence-band top, the study from r²SCAN's energies, in the same gap, has (0/−1) not settled; (−1/−2) at 2.13 eV. That study's energy at a charge of −1 isn't plain r²SCAN's, whose self-interaction tends to spread a carrier. The trapped hole's energy is taken from its orbital, as calculated in the same structure without that carrier.", "At a charge of −2, its 12 nearest O (at first 2.79 to 3.12 Å away) move about 0.15 Å outwards, and its 6 nearest C (at first 3.30 Å away) move about 0.05 Å outwards. At a charge of −1, with one unpaired electron and 80% of the atoms' spin on two O, its 12 nearest O (at first 2.79 to 3.12 Å away) move by up to 0.3 Å outwards and 0.1 Å inwards, and its 6 nearest C (at first 3.30 Å away) move about 0.05 Å outwards.", "With self-interaction taken out, the study in r²SCAN traps a hole 2.13 eV from the valence-band top, at a charge of −1. Methods can differ by half an eV or more on such a carrier, even on one structure.", "At a charge of +2 at least one starting structure didn't settle, or rearranged the whole cell, and is left out. At a charge of 0 or above, the vacancy's holes can bond the anions around it in many ways. So further starting structures brought those anions together, or moved one towards the empty site. The most promising new structures, if any, were also relaxed in r²SCAN, and count where it finds them clearly lower. A still lower one isn't ruled out.", "HSE06 often makes so wide a gap too narrow, by a few tenths of an eV or, in the widest, by over 2 eV, so levels may lie further from one edge or both than is given, and one just inside the true gap may be missed."]}, "run_times": {"this_property": ["Our DFT code, r²SCAN single point (20 atoms, 49 k-points): 8 s on 4 vCPUs (AMD EPYC).", "Our DFT code, HSE06 single point (20 atoms, 25 k-points): 23 s on 16 vCPUs (AMD EPYC).", "Our DFT code, r²SCAN single point with band energies (20 atoms, 100 k-points, bands at 4 k-points): 11 s on 4 vCPUs (AMD EPYC).", "Our DFT code, r²SCAN DFPT Γ-point phonons, permittivity and Born charges with their ground state (20 atoms, 49 k-points, further k-points of its own for the field's response): 29 s on 16 vCPUs (AMD EPYC).", "pydefect, finite-size charge corrections, 34 runs: 2 to 7 s each on 4 vCPUs, summing to 89 s.", "Its runs, timed or not, include those on the perfect crystal, and the semilocal search for the defect's structures."]}}